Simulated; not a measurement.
{"formula": "WO3", "space_group": "P4/nmm", "property": "core-level shift in X-ray photoemission", "of": {"line": "W 4f", "reference": "tungsten, in space group 229"}, "method": {"name": "r²SCAN without spin–orbit coupling, with a core electron taken out of one atom in a supercell of 64 atoms, and the valence electrons relaxed (ΔSCF). Our own script subtracts the reference crystal's result", "program": "VASP 6.6.1, with our DFT code and pydefect 0.10.1 for a charged supercell's images", "known_error": "In our tests on 16 lines of oxides with a gap, 11 shifts were 0.4 to 1.5 eV above the measured ones, by 1.1 on average, and the others, which were Ti's and those of the narrow-gap Bi₂O₂Se, were up to 0.8 below them."}, "notes": ["The hole leaves the supercell charged. The screening part includes a correction of +0.38 eV for its periodic images, with the electrons' permittivity of 4.2 to 6.6 that our DFT code gives in r²SCAN.", "Counted from the valence band's top, as the known error's measurements of such crystals are too, a shift tells as much of that top as of the atom's charge. Counted from the Fermi level, as most spectra are, the line would lie higher by up to that top's real distance from the conduction band. The top is r²SCAN's, whose error differs between kinds of state, so a small shift between two crystals with unlike tops may be the functional's.", "A positive shift is a higher binding energy than the reference's. The initial-state part is from the level's depth in the ground state, and the screening part is positive where the hole is screened less well than in the reference. Satellites, vibrations and surfaces are left out.", "The level's depth is from the crystal's own cell, and the screening part from two runs of the supercell with the same settings, with the hole and without. There the hole's atom is a species of its own, and the others may have softer PAW files.", "The reference was calculated at its measured structure.", "The remaining notes are on the crystal's structure and ground state.", "A real form can lie above another if it is made at high pressure or temperature. DFT can also misrank two forms, as r²SCAN puts rutile above anatase, and hcp Co above bcc."], "caution": "The crystal's structure or ground state is in some doubt; see the notes after the results.", "values": {"binding_energy_from_the_valence_band_top_eV": 33.45, "binding_energy_shift_eV": 2.05, "initial_state_part_eV": 0.68, "screening_part_eV": 1.37, "counted_from": "the valence band's top", "reference_counted_from": "the Fermi level"}, "structure": {"origin_choice": 2, "cell": {"a": 5.3, "c": 3.97}, "sites": [["W", "2c", 0.25, 0.25, 0.0702], ["O", "2c", 0.25, 0.25, 0.5083], ["O", "4d", 0, 0, 0]], "relaxed_in": "r²SCAN", "starting_structure": "a calculated one from the Materials Project"}, "ground_state": {"method": "r²SCAN", "program": "our DFT code", "energy_above_hull_meV_per_atom": 10, "magnetic_order": "none"}, "notes_on_the_results": {"notes": ["The remaining notes are on the crystal's structure and ground state.", "The crystal lies 10 meV per atom above another structure of this formula, a measured one (COD 2106293) in space group P-1.", "At its size, the gap in r²SCAN is typically 20 to 40% too narrow, by our tests, and can be under half the real one."]}, "run_times": {"this_property": ["Our DFT code, r²SCAN DFPT permittivity and Born charges with their ground state (8 atoms, 300 k-points, further k-points of its own for the field's response): 25 s on 16 vCPUs (AMD EPYC).", "pydefect, image-charge correction: 2 s on 4 vCPUs (Intel Xeon).", "Its runs, timed or not, include those on its reference."]}}